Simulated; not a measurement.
{"material": "amorphous B₂O₃ on SiGe", "family": "amorphous insulators on silicon, germanium and other cubic channels", "design": {"channel": "SiGe", "host": "B", "guest": null, "share": 0.3, "nitrogen": 0}, "what": "one periodic stack of amorphous B₂O₃ and SiGe(001), with two interfaces", "formula": "B60Ge44O106Si44", "method": "A stack is periodic, with two abrupt interfaces on SiGe(001), and has no native oxide, interlayer, hydrogen or fixed charge. The insulator has just enough extra anions to take the electrons of the faces' cut bonds. The channel is an unstrained, ordered cell of eight atoms, and not a random alloy. The insulator was melted and quenched between the faces by the learned potential PET-MAD, with every mass set to 25 u, under restraints that keep the channel whole, its back bonds free of anions, the anions apart and the film unpolarised. Then r²SCAN relaxed it for up to about eight steps at one k-point, with the channel's inner planes held, and lined up the two sides by the potentials at their atoms. The insulator's edges are medians over 6 cells of the glass alone, which PET-MAD quenched and r²SCAN relaxed. They are from PBE0 with 1/ε∞ of exact exchange, in one snapshot of PET-MAD's zero-point and 300 K vibrations. The channel's edges are HSE06's at r²SCAN's lattice, with the valence edge raised as spin–orbit coupling raises r²SCAN's. The code is our DFT code, but for the channel's lattice and spin–orbit shift and the glass's ε∞, which are VASP's.", "check_against_measurements": {"summary": "This method failed its check, against internal photoemission from one group on 12 channels and photoemission from seven groups on silicon. Between channels, a change in the insulator's conduction edge over the channel's valence edge was 0.68 eV off (root mean square), where 0.5 was allowed and predicting no change gives 0.70. A change of insulator was 0.69 eV off for electrons, against 0.64, and 0.87 for holes, against 0.92. Without silica, both were about twice as far off as predicting no change. Against internal photoemission, the conduction edges of insulators other than silica lay 0.5 eV too low on silicon, on average, and 0.5 eV too high on germanium. Barriers for holes were 0.7 eV too high on average, and Al₂O₃'s and HfO₂'s on silicon 0.9 to 2.3 eV too high. Nine of the alloy channels weren't compared, SiGe among them. The channel's gap, which the barrier for electrons subtracts, is unchecked, as are the density, the permittivity and the bonds.", "properties": {}}, "caveats": ["The potential feels no long-range field, and it sets where the ions near the interface end up, and so the interface's dipole. Melting eight pairs again in r²SCAN moved their mean barriers by up to 0.7 eV, and the standard errors leave that out.", "A stack has a gap if r²SCAN gives it over 0.3 eV at its one k-point. The others are averaged in, and the mean is unsound if they are the majority.", "By our own rule, a cell is partly crystallised if its cations' strongest Bragg peak is over half a perfect crystal's. Glassy ones have 0.15 to 0.4 of it, and some lie between.", "The hybrid's gaps of these glasses can miss those of real films by about 2 eV either way. Silica's is 9.9 eV against a measured 8.9 (Afanas'ev and Stesmans, 2000)."], "this_stack": {"electron_barrier_ev": 4.336, "hole_barrier_ev": 5.167, "r2scan_gap_at_one_k_point_ev": 1.164}, "mean_of_all_stacks": {"electron_barrier_ev": 4.162, "hole_barrier_ev": 5.341, "percent_with_a_gap": 90.0}, "partly_crystallised": false, "strongest_bragg_peak_of_the_cations": 0.188, "mean_atom_of_the_channel_faces": {"bonds_to_insulator_anions": 2.0, "bonds_to_insulator_cations": 0.0, "bonds_along_the_face": 0.0, "share_with_under_four_bonds": 0.0}, "largest_force_left_ev_angstrom": 0.117, "quench_ps": 13.8, "structure_from_learned_potential": {"lattice_angstrom": [[11.106, 0.0, 0.0], [0.0, 11.106, 0.0], [0.0, 0.0, 34.159]], "sites_fractional": [["Si", 0.9823, 0.9706, 0.4055], ["Ge", 0.2769, 0.2633, 0.4087], ["Si", 0.9823, 0.4637, 0.4122], ["Ge", 0.2603, 0.7696, 0.397], ["Si", 0.4866, 0.9534, 0.4076], ["Ge", 0.7711, 0.2615, 0.4017], ["Si", 0.4806, 0.4744, 0.4071], ["Ge", 0.7621, 0.7763, 0.405], ["Si", 0.1226, 0.3686, 0.3689], ["Ge", 0.3954, 0.12, 0.3702], ["Si", 0.1153, 0.8774, 0.3612], ["Ge", 0.3843, 0.6193, 0.3655], ["Si", 0.6201, 0.3736, 0.3657], ["Ge", 0.8883, 0.1195, 0.365], ["Si", 0.6214, 0.8713, 0.3616], ["Ge", 0.8833, 0.6181, 0.3715], ["Si", 0.0067, 0.2487, 0.3253], ["Ge", 0.2511, 0.0076, 0.3266], ["Si", 0.9979, 0.7431, 0.3254], ["Ge", 0.2446, 0.4989, 0.3269], ["Si", 0.5045, 0.2474, 0.3255], ["Ge", 0.7479, 0.0041, 0.3249], ["Si", 0.5019, 0.7445, 0.3236], ["Ge", 0.7475, 0.5039, 0.3274], ["Si", 0.1223, 0.125, 0.2845], ["Ge", 0.3778, 0.375, 0.2845], ["Si", 0.1223, 0.625, 0.2845], ["Ge", 0.3778, 0.875, 0.2845], ["Si", 0.6223, 0.125, 0.2845], ["Ge", 0.8778, 0.375, 0.2845], ["Si", 0.6223, 0.625, 0.2845], ["Ge", 0.8778, 0.875, 0.2845], ["Si", 0.0027, 0.0, 0.2438], ["Ge", 0.2472, 0.25, 0.2438], ["Si", 0.0027, 0.5, 0.2438], ["Ge", 0.2472, 0.75, 0.2438], ["Si", 0.5027, 0.0, 0.2438], ["Ge", 0.7472, 0.25, 0.2438], ["Si", 0.5027, 0.5, 0.2438], ["Ge", 0.7472, 0.75, 0.2438], ["Si", 0.1223, 0.375, 0.2032], ["Ge", 0.3778, 0.125, 0.2032], ["Si", 0.1223, 0.875, 0.2032], ["Ge", 0.3778, 0.625, 0.2032], ["Si", 0.6223, 0.375, 0.2032], ["Ge", 0.8778, 0.125, 0.2032], ["Si", 0.6223, 0.875, 0.2032], ["Ge", 0.8778, 0.625, 0.2032], ["Si", 0.0027, 0.25, 0.1626], ["Ge", 0.2472, 0.0, 0.1626], ["Si", 0.0027, 0.75, 0.1626], ["Ge", 0.2472, 0.5, 0.1626], ["Si", 0.5027, 0.25, 0.1626], ["Ge", 0.7472, 0.0, 0.1626], ["Si", 0.5027, 0.75, 0.1626], ["Ge", 0.7472, 0.5, 0.1626], ["Si", 0.1223, 0.125, 0.1219], ["Ge", 0.3778, 0.375, 0.1219], ["Si", 0.1223, 0.625, 0.1219], ["Ge", 0.3778, 0.875, 0.1219], ["Si", 0.6223, 0.125, 0.1219], ["Ge", 0.8778, 0.375, 0.1219], ["Si", 0.6223, 0.625, 0.1219], ["Ge", 0.8778, 0.875, 0.1219], ["Si", 0.004, 0.9983, 0.0828], ["Ge", 0.2528, 0.2454, 0.0817], ["Si", 0.0077, 0.4991, 0.0818], ["Ge", 0.2513, 0.7446, 0.0804], ["Si", 0.5086, 0.9974, 0.0797], ["Ge", 0.7481, 0.2463, 0.0809], ["Si", 0.5064, 0.4963, 0.0822], ["Ge", 0.7484, 0.7531, 0.0814], ["Si", 0.1285, 0.3732, 0.0424], ["Ge", 0.3916, 0.1284, 0.04], ["Si", 0.1215, 0.8719, 0.0431], ["Ge", 0.3905, 0.6232, 0.0408], ["Si", 0.622, 0.3693, 0.041], ["Ge", 0.8853, 0.1254, 0.0422], ["Si", 0.6275, 0.8747, 0.0371], ["Ge", 0.8932, 0.636, 0.0444], ["Si", 0.0294, 0.23, 0.0039], ["Ge", 0.2362, 0.0153, 0.0074], ["Si", 0.9898, 0.7723, 0.9995], ["Ge", 0.2802, 0.4719, 0.0039], ["Si", 0.4888, 0.2686, 0.9963], ["Ge", 0.7824, 0.9837, 0.9989], ["Si", 0.5383, 0.7168, 0.9998], ["Ge", 0.7501, 0.516, 0.0114], ["B", 0.8196, 0.7042, 0.6342], ["O", 0.704, 0.147, 0.6889], ["O", 0.0068, 0.7449, 0.5454], ["O", 0.2087, 0.5261, 0.9619], ["B", 0.0232, 0.1881, 0.9316], ["O", 0.2069, 0.5783, 0.4928], ["O", 0.8879, 0.7381, 0.6028], ["O", 0.3589, 0.8862, 0.4137], ["B", 0.7571, 0.472, 0.5246], ["O", 0.2337, 0.1693, 0.6611], ["O", 0.5609, 0.9912, 0.6042], ["O", 0.5287, 0.7582, 0.7771], ["B", 0.7394, 0.0457, 0.6968], ["B", 0.6291, 0.1321, 0.8688], ["B", 0.2532, 0.6651, 0.4691], ["B", 0.7265, 0.5014, 0.6573], ["B", 0.8524, 0.0325, 0.9207], ["O", 0.9026, 0.8682, 0.7792], ["O", 0.3992, 0.1956, 0.5776], ["O", 0.6857, 0.7629, 0.4506], ["O", 0.4817, 0.7507, 0.9579], ["B", 0.3625, 0.7435, 0.5755], ["O", 0.0453, 0.9395, 0.5666], ["O", 0.3071, 0.8524, 0.9043], ["O", 0.7712, 0.5929, 0.6349], ["O", 0.5205, 0.6585, 0.8956], ["O", 0.4396, 0.8862, 0.8515], ["O", 0.5947, 0.578, 0.8157], ["O", 0.8419, 0.476, 0.9711], ["B", 0.1875, 0.6168, 0.6024], ["O", 0.9657, 0.0844, 0.9212], ["O", 0.937, 0.6613, 0.7813], ["B", 0.6196, 0.4724, 0.4702], ["B", 0.0324, 0.4572, 0.8331], ["O", 0.3849, 0.3641, 0.9844], ["O", 0.077, 0.4365, 0.5181], ["B", 0.0965, 0.4656, 0.7119], ["O", 0.8753, 0.8823, 0.4188], ["O", 0.0574, 0.725, 0.9607], ["O", 0.1389, 0.0597, 0.6123], ["O", 0.4154, 0.9976, 0.5519], ["O", 0.0476, 0.5043, 0.452], ["O", 0.5765, 0.3656, 0.8139], ["O", 0.9832, 0.9106, 0.8421], ["B", 0.7624, 0.414, 0.7268], ["B", 0.2559, 0.1366, 0.487], ["O", 0.0358, 0.5573, 0.7304], ["B", 0.3033, 0.2577, 0.6774], ["O", 0.7969, 0.222, 0.7846], ["O", 0.8414, 0.7447, 0.7252], ["B", 0.452, 0.5574, 0.8903], ["O", 0.1263, 0.2203, 0.9138], ["O", 0.5448, 0.3553, 0.6934], ["B", 0.3263, 0.8607, 0.8644], ["O", 0.5011, 0.2708, 0.632], ["B", 0.0649, 0.051, 0.5803], ["B", 0.8022, 0.8245, 0.6979], ["B", 0.2055, 0.159, 0.8902], ["O", 0.5426, 0.2075, 0.9562], ["O", 0.4954, 0.4668, 0.8673], ["O", 0.0273, 0.8971, 0.4978], ["B", 0.6775, 0.0094, 0.605], ["B", 0.2179, 0.4554, 0.6514], ["O", 0.3792, 0.2232, 0.7068], ["O", 0.886, 0.8661, 0.987], ["O", 0.1481, 0.6264, 0.9064], ["O", 0.8719, 0.3729, 0.4224], ["O", 0.7634, 0.487, 0.6948], ["O", 0.2325, 0.2005, 0.8538], ["O", 0.7754, 0.9413, 0.7097], ["B", 0.5957, 0.3513, 0.7741], ["O", 0.5178, 0.2744, 0.7561], ["B", 0.7907, 0.1511, 0.817], ["O", 0.5502, 0.5364, 0.4443], ["O", 0.649, 0.425, 0.6383], ["O", 0.8763, 0.4971, 0.5256], ["B", 0.4388, 0.7313, 0.5056], ["B", 0.4687, 0.9387, 0.5827], ["O", 0.1018, 0.2702, 0.6158], ["B", 0.2783, 0.9555, 0.9243], ["O", 0.7035, 0.3914, 0.549], ["O", 0.6984, 0.3431, 0.9491], ["B", 0.389, 0.1172, 0.5467], ["O", 0.6429, 0.6194, 0.9906], ["O", 0.3187, 0.8447, 0.776], ["O", 0.1107, 0.8756, 0.7854], ["O", 0.3999, 0.6931, 0.5413], ["O", 0.8655, 0.348, 0.7334], ["O", 0.7685, 0.0388, 0.95], ["O", 0.5455, 0.0498, 0.8785], ["O", 0.6889, 0.5304, 0.4967], ["O", 0.1218, 0.4895, 0.6738], ["B", 0.6706, 0.2746, 0.5453], ["O", 0.3681, 0.708, 0.4735], ["B", 0.1595, 0.1683, 0.63], ["B", 0.5046, 0.2318, 0.5948], ["B", 0.8902, 0.2698, 0.7631], ["O", 0.2337, 0.2041, 0.4545], ["O", 0.9547, 0.5233, 0.8545], ["B", 0.4052, 0.7651, 0.7852], ["O", 0.8367, 0.4316, 0.9031], ["O", 0.3734, 0.3869, 0.4223], ["O", 0.3507, 0.161, 0.5114], ["O", 0.2442, 0.5193, 0.6182], ["O", 0.2781, 0.9457, 0.9637], ["O", 0.9649, 0.3583, 0.5706], ["B", 0.0031, 0.5665, 0.7684], ["B", 0.5676, 0.3482, 0.6545], ["O", 0.0553, 0.0234, 0.4426], ["O", 0.6985, 0.2085, 0.5123], ["O", 0.2556, 0.7137, 0.5914], ["O", 0.8274, 0.9749, 0.8862], ["B", 0.8999, 0.9931, 0.8537], ["O", 0.6182, 0.3494, 0.4659], ["B", 0.0007, 0.8857, 0.8031], ["O", 0.0652, 0.6218, 0.5995], ["O", 0.1869, 0.7091, 0.4387], ["B", 0.5213, 0.7552, 0.9198], ["O", 0.2619, 0.0574, 0.9026], ["O", 0.6597, 0.2203, 0.8951], ["B", 0.5573, 0.4702, 0.8327], ["O", 0.7861, 0.0241, 0.6066], ["O", 0.0162, 0.1534, 0.564], ["B", 0.6832, 0.2466, 0.475], ["O", 0.3908, 0.6597, 0.8079], ["O", 0.5697, 0.8613, 0.907], ["B", 0.0252, 0.863, 0.5366], ["B", 0.5965, 0.8316, 0.4662], ["B", 0.8923, 0.7589, 0.7611], ["O", 0.1309, 0.129, 0.9936], ["B", 0.0464, 0.657, 0.9273], ["B", 0.7946, 0.4154, 0.9403], ["B", 0.2215, 0.8567, 0.8008], ["O", 0.2316, 0.8457, 0.8403], ["O", 0.7893, 0.7941, 0.6602], ["O", 0.9767, 0.263, 0.9605], ["O", 0.345, 0.5409, 0.9084], ["O", 0.2996, 0.3736, 0.6643], ["O", 0.6768, 0.4223, 0.7552], ["O", 0.0063, 0.2435, 0.7723], ["B", 0.0863, 0.9892, 0.48], ["O", 0.1343, 0.3624, 0.7299], ["O", 0.891, 0.095, 0.8313], ["B", 0.2383, 0.5666, 0.9255], ["O", 0.5436, 0.7928, 0.5003], ["O", 0.1806, 0.0444, 0.4984], ["O", 0.2008, 0.292, 0.7924], ["B", 0.5161, 0.6574, 0.8016], ["O", 0.0984, 0.3666, 0.8495], ["B", 0.0292, 0.2612, 0.5833], ["B", 0.6326, 0.253, 0.9322], ["B", 0.9873, 0.7029, 0.583], ["B", 0.9114, 0.5233, 0.8915], ["B", 0.1764, 0.2867, 0.8315], ["B", 0.5227, 0.931, 0.8781], ["B", 0.4808, 0.2822, 0.718], ["B", 0.1115, 0.3072, 0.7651], ["O", 0.044, 0.4799, 0.7939], ["O", 0.4329, 0.8286, 0.5938], ["O", 0.6095, 0.2193, 0.5742], ["O", 0.7284, 0.1816, 0.4447], ["O", 0.5582, 0.9397, 0.4492], ["O", 0.6805, 0.1303, 0.8329], ["B", 0.9719, 0.4289, 0.5386], ["O", 0.936, 0.6183, 0.9159], ["B", 0.1074, 0.5084, 0.4871]]}, "structure_after_r2scan": {"lattice_angstrom": [[11.106, 0.0, 0.0], [0.0, 11.106, 0.0], [0.0, 0.0, 34.159]], "sites_fractional": [["Si", 0.9799, 0.9729, 0.4039], ["Ge", 0.2718, 0.2737, 0.406], ["Si", 0.9768, 0.4625, 0.4102], ["Ge", 0.2584, 0.7682, 0.3964], ["Si", 0.4799, 0.9546, 0.4066], ["Ge", 0.7664, 0.261, 0.4002], ["Si", 0.4813, 0.4761, 0.4051], ["Ge", 0.7592, 0.7802, 0.4052], ["Si", 0.1192, 0.3721, 0.367], ["Ge", 0.3903, 0.1236, 0.3709], ["Si", 0.1142, 0.8761, 0.3611], ["Ge", 0.385, 0.6225, 0.3648], ["Si", 0.6183, 0.3727, 0.3644], ["Ge", 0.8859, 0.1215, 0.3643], ["Si", 0.6184, 0.8727, 0.3618], ["Ge", 0.8795, 0.6214, 0.3724], ["Si", 0.0054, 0.249, 0.3242], ["Ge", 0.2506, 0.0064, 0.3264], ["Si", 0.9964, 0.7427, 0.3251], ["Ge", 0.2451, 0.5002, 0.3259], ["Si", 0.5022, 0.2459, 0.3249], ["Ge", 0.7469, 0.003, 0.3244], ["Si", 0.5026, 0.746, 0.3229], ["Ge", 0.7482, 0.5038, 0.3269], ["Si", 0.1223, 0.125, 0.2845], ["Ge", 0.3778, 0.375, 0.2845], ["Si", 0.1223, 0.625, 0.2845], ["Ge", 0.3778, 0.875, 0.2845], ["Si", 0.6223, 0.125, 0.2845], ["Ge", 0.8778, 0.375, 0.2845], ["Si", 0.6223, 0.625, 0.2845], ["Ge", 0.8778, 0.875, 0.2845], ["Si", 0.0027, 0.0, 0.2438], ["Ge", 0.2472, 0.25, 0.2438], ["Si", 0.0027, 0.5, 0.2438], ["Ge", 0.2472, 0.75, 0.2438], ["Si", 0.5027, 0.0, 0.2438], ["Ge", 0.7472, 0.25, 0.2438], ["Si", 0.5027, 0.5, 0.2438], ["Ge", 0.7472, 0.75, 0.2438], ["Si", 0.1223, 0.375, 0.2032], ["Ge", 0.3778, 0.125, 0.2032], ["Si", 0.1223, 0.875, 0.2032], ["Ge", 0.3778, 0.625, 0.2032], ["Si", 0.6223, 0.375, 0.2032], ["Ge", 0.8778, 0.125, 0.2032], ["Si", 0.6223, 0.875, 0.2032], ["Ge", 0.8778, 0.625, 0.2032], ["Si", 0.0027, 0.25, 0.1626], ["Ge", 0.2472, 0.0, 0.1626], ["Si", 0.0027, 0.75, 0.1626], ["Ge", 0.2472, 0.5, 0.1626], ["Si", 0.5027, 0.25, 0.1626], ["Ge", 0.7472, 0.0, 0.1626], ["Si", 0.5027, 0.75, 0.1626], ["Ge", 0.7472, 0.5, 0.1626], ["Si", 0.1223, 0.125, 0.1219], ["Ge", 0.3778, 0.375, 0.1219], ["Si", 0.1223, 0.625, 0.1219], ["Ge", 0.3778, 0.875, 0.1219], ["Si", 0.6223, 0.125, 0.1219], ["Ge", 0.8778, 0.375, 0.1219], ["Si", 0.6223, 0.625, 0.1219], ["Ge", 0.8778, 0.875, 0.1219], ["Si", 0.9997, 0.0007, 0.083], ["Ge", 0.2493, 0.2479, 0.0821], ["Si", 0.0012, 0.5037, 0.0818], ["Ge", 0.247, 0.7493, 0.0805], ["Si", 0.5039, 0.0009, 0.08], ["Ge", 0.7431, 0.2519, 0.081], ["Si", 0.5009, 0.5024, 0.0813], ["Ge", 0.7464, 0.7543, 0.0812], ["Si", 0.1203, 0.3745, 0.0436], ["Ge", 0.3857, 0.1314, 0.0395], ["Si", 0.1156, 0.875, 0.0423], ["Ge", 0.3821, 0.6304, 0.039], ["Si", 0.6169, 0.3754, 0.0398], ["Ge", 0.8777, 0.1275, 0.0428], ["Si", 0.6221, 0.8772, 0.0378], ["Ge", 0.8848, 0.6355, 0.0415], ["Si", 0.0194, 0.2328, 0.005], ["Ge", 0.2256, 0.0238, 0.0076], ["Si", 0.9805, 0.779, 0.9989], ["Ge", 0.2674, 0.4757, 0.0056], ["Si", 0.4779, 0.2774, 0.9973], ["Ge", 0.7736, 0.987, 0.9998], ["Si", 0.5272, 0.7303, 0.9981], ["Ge", 0.7342, 0.5249, 0.0069], ["B", 0.801, 0.6767, 0.6214], ["O", 0.7052, 0.1195, 0.6599], ["O", 0.004, 0.7462, 0.5388], ["O", 0.1872, 0.5215, 0.9636], ["B", 0.9834, 0.2109, 0.9308], ["O", 0.2092, 0.563, 0.4895], ["O", 0.875, 0.715, 0.5923], ["O", 0.3528, 0.8873, 0.4141], ["B", 0.759, 0.4577, 0.5223], ["O", 0.2243, 0.1686, 0.6637], ["O", 0.5873, 0.9388, 0.5796], ["O", 0.4525, 0.8064, 0.7776], ["B", 0.7047, 0.0187, 0.6741], ["B", 0.5718, 0.1564, 0.8627], ["B", 0.2532, 0.6511, 0.4659], ["B", 0.7103, 0.4848, 0.6494], ["B", 0.8139, 0.0526, 0.9193], ["O", 0.8202, 0.852, 0.7694], ["O", 0.3962, 0.1976, 0.5727], ["O", 0.6828, 0.7676, 0.4512], ["O", 0.4722, 0.785, 0.9581], ["B", 0.3396, 0.7592, 0.5706], ["O", 0.069, 0.9278, 0.5649], ["O", 0.1976, 0.8929, 0.902], ["O", 0.7632, 0.5608, 0.6228], ["O", 0.4662, 0.7164, 0.8916], ["O", 0.3354, 0.9356, 0.8508], ["O", 0.5413, 0.6287, 0.8111], ["O", 0.8164, 0.4927, 0.9637], ["B", 0.1802, 0.6129, 0.5977], ["O", 0.9217, 0.1141, 0.9167], ["O", 0.883, 0.6519, 0.7693], ["B", 0.6197, 0.4669, 0.4683], ["B", 0.9963, 0.4683, 0.8262], ["O", 0.3723, 0.3701, 0.9855], ["O", 0.077, 0.4243, 0.5157], ["B", 0.0696, 0.461, 0.7055], ["O", 0.8724, 0.8869, 0.4184], ["O", 0.0459, 0.7288, 0.96], ["O", 0.1368, 0.0509, 0.6148], ["O", 0.4337, 0.0184, 0.5372], ["O", 0.0434, 0.4975, 0.4505], ["O", 0.5544, 0.4165, 0.8134], ["O", 0.8836, 0.9047, 0.8335], ["B", 0.7196, 0.4342, 0.7211], ["B", 0.2481, 0.1566, 0.483], ["O", 0.0028, 0.5526, 0.722], ["B", 0.2923, 0.2616, 0.6776], ["O", 0.748, 0.2451, 0.7805], ["O", 0.7929, 0.7312, 0.712], ["B", 0.4265, 0.5998, 0.8921], ["O", 0.0811, 0.2502, 0.911], ["O", 0.5624, 0.3178, 0.6933], ["B", 0.2253, 0.8957, 0.8631], ["O", 0.4908, 0.2444, 0.6323], ["B", 0.0773, 0.0399, 0.5797], ["B", 0.7516, 0.8013, 0.6827], ["B", 0.1645, 0.1851, 0.8904], ["O", 0.5281, 0.2202, 0.9561], ["O", 0.4753, 0.516, 0.8676], ["O", 0.032, 0.9067, 0.4955], ["B", 0.6972, 0.9764, 0.5735], ["B", 0.2075, 0.4532, 0.6475], ["O", 0.367, 0.2376, 0.7083], ["O", 0.8792, 0.8742, 0.9851], ["O", 0.1388, 0.6266, 0.9073], ["O", 0.8658, 0.3732, 0.421], ["O", 0.7206, 0.5044, 0.6883], ["O", 0.1846, 0.2057, 0.8514], ["O", 0.704, 0.9144, 0.6913], ["B", 0.5693, 0.3945, 0.7739], ["O", 0.491, 0.3134, 0.758], ["B", 0.7387, 0.1706, 0.8123], ["O", 0.5561, 0.5348, 0.4419], ["O", 0.6446, 0.3917, 0.6342], ["O", 0.8774, 0.4872, 0.525], ["B", 0.4295, 0.7296, 0.5024], ["B", 0.4705, 0.9403, 0.5657], ["O", 0.0973, 0.2612, 0.6155], ["B", 0.2294, 0.9873, 0.9258], ["O", 0.7099, 0.3691, 0.5446], ["O", 0.6634, 0.3724, 0.9392], ["B", 0.3914, 0.1333, 0.5383], ["O", 0.627, 0.6303, 0.9866], ["O", 0.2344, 0.8635, 0.7748], ["O", 0.0244, 0.8795, 0.78], ["O", 0.379, 0.7016, 0.5377], ["O", 0.815, 0.3554, 0.7258], ["O", 0.7431, 0.044, 0.9518], ["O", 0.4682, 0.0931, 0.8658], ["O", 0.6903, 0.5203, 0.4956], ["O", 0.1079, 0.4858, 0.6686], ["B", 0.6609, 0.2577, 0.543], ["O", 0.3699, 0.6917, 0.4695], ["B", 0.1536, 0.1614, 0.6315], ["B", 0.4993, 0.2198, 0.5935], ["B", 0.8405, 0.2805, 0.7564], ["O", 0.2147, 0.224, 0.4516], ["O", 0.9371, 0.5492, 0.8485], ["B", 0.3293, 0.7969, 0.7855], ["O", 0.8101, 0.4608, 0.8955], ["O", 0.3709, 0.3939, 0.4208], ["O", 0.3451, 0.1869, 0.5056], ["O", 0.2357, 0.5158, 0.6144], ["O", 0.2653, 0.959, 0.9623], ["O", 0.966, 0.3422, 0.5677], ["B", 0.96, 0.5628, 0.7589], ["B", 0.5692, 0.3142, 0.6533], ["O", 0.0537, 0.0312, 0.4402], ["O", 0.6643, 0.1897, 0.5094], ["O", 0.246, 0.7147, 0.5911], ["O", 0.7785, 0.9983, 0.8852], ["B", 0.8324, 0.0044, 0.849], ["O", 0.6112, 0.3446, 0.4643], ["B", 0.9104, 0.8805, 0.7953], ["O", 0.0595, 0.6103, 0.5901], ["O", 0.1845, 0.701, 0.4373], ["B", 0.4668, 0.8068, 0.9188], ["O", 0.2306, 0.1015, 0.9104], ["O", 0.6194, 0.2268, 0.8917], ["B", 0.525, 0.5209, 0.8311], ["O", 0.8033, 0.0013, 0.5695], ["O", 0.0318, 0.1409, 0.5617], ["B", 0.6679, 0.2372, 0.4727], ["O", 0.3279, 0.689, 0.8076], ["O", 0.4687, 0.9234, 0.9063], ["B", 0.0326, 0.8641, 0.5331], ["B", 0.5905, 0.8347, 0.4652], ["B", 0.831, 0.7463, 0.7494], ["O", 0.1201, 0.1356, 0.9913], ["B", 0.0355, 0.6647, 0.9258], ["B", 0.7637, 0.4413, 0.9322], ["B", 0.1332, 0.8698, 0.7978], ["O", 0.1381, 0.8626, 0.8375], ["O", 0.7548, 0.7663, 0.6451], ["O", 0.9498, 0.2705, 0.9645], ["O", 0.342, 0.5619, 0.918], ["O", 0.2903, 0.3743, 0.6618], ["O", 0.6473, 0.462, 0.7522], ["O", 0.9551, 0.2446, 0.7638], ["B", 0.088, 0.0001, 0.4774], ["O", 0.0979, 0.3567, 0.7244], ["O", 0.8347, 0.1071, 0.8262], ["B", 0.2254, 0.5712, 0.9295], ["O", 0.5324, 0.7949, 0.4988], ["O", 0.1822, 0.0581, 0.4949], ["O", 0.1486, 0.2794, 0.7875], ["B", 0.452, 0.7013, 0.8003], ["O", 0.0556, 0.3739, 0.8429], ["B", 0.0328, 0.2486, 0.5813], ["B", 0.6018, 0.2713, 0.9282], ["B", 0.9806, 0.6914, 0.574], ["B", 0.8933, 0.5479, 0.8857], ["B", 0.1283, 0.2863, 0.8268], ["B", 0.4262, 0.9826, 0.8739], ["B", 0.472, 0.2888, 0.7193], ["B", 0.0651, 0.3007, 0.7587], ["O", 0.9995, 0.4806, 0.7862], ["O", 0.392, 0.8637, 0.5828], ["O", 0.6085, 0.2112, 0.5756], ["O", 0.7237, 0.1779, 0.4432], ["O", 0.5524, 0.9426, 0.4482], ["O", 0.6271, 0.1549, 0.8274], ["B", 0.9729, 0.4163, 0.5366], ["O", 0.9248, 0.6371, 0.9114], ["B", 0.107, 0.4963, 0.4847]]}, "definitions": "The barrier for holes is the channel's valence edge less the insulator's, and that for electrons is the insulator's conduction edge less the channel's. By our own rule, the glass's valence edge passes over one filled level for every 20 anions, which in oxides usually puts it 0.2 to 0.7 eV under the highest, and with nitrogen can put it further. Its conduction edge passes over up to as many empty levels that are spread over fewer than ten atoms.", "run_times": ["r²SCAN and HSE06 on the channel's crystal in our DFT code (8 atoms): 40 s on 16 vCPUs (AMD EPYC).", "melt, quench and vibrations of the glass with PET-MAD, 6 runs (130 atoms): 1,594 to 1,760 s each on 4 vCPUs (Intel Xeon).", "r²SCAN relaxation of the glass in our DFT code, 6 runs (130 atoms): 505 to 1,236 s each on 16 vCPUs (AMD EPYC, Intel Xeon).", "levels of the glass in our DFT code, once with HSE06 and twice with dielectric-dependent PBE0, 6 runs (130 atoms): 222 to 370 s each on 16 vCPUs (AMD EPYC, Intel Xeon).", "melt and quench of the insulator on the channel with PET-MAD, 10 runs (254 atoms): 621 to 2,424 s each on 16 vCPUs (AMD EPYC, Intel Xeon).", "r²SCAN relaxation of the stack in our DFT code, 10 runs (254 atoms): 143 to 361 s each on 16 vCPUs (AMD EPYC, Intel Xeon)."]}